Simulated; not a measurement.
{"formula": "NiMn2SnO6", "space_group": "P1", "property": "Bader charges", "method": {"name": "r²SCAN+U (U = 2.4 eV on Ni and 1.7 eV on Mn), with Bader's analysis of the density", "program": "our DFT code", "known_error": "In our tests on over 100 crystals, our DFT code's and VASP's mean charges of an element differed by 0.01 e in the median, and by about 0.3 e at most, in perchlorates, where our DFT code's match a calculation with all the electrons."}, "notes": ["A Bader charge is not an oxidation state: in a salt it's usually smaller, and in an alloy it also counts how the atoms share the space.", "Our own script averages the atoms' charges, and gives any maximum of the density on a bond between two like atoms of a non-metal or metalloid to those atoms.", "The values leave out spin–orbit coupling.", "The remaining notes are on the crystal's structure and ground state.", "In our tests on oxides, the gap in r²SCAN with a U missed measured ones by 0.5 eV on average, and was about as often too wide as too narrow.", "r²SCAN+U can choose the wrong magnetic order, or give one to a crystal that really has none."], "structure": {"cell": {"a": 5.125, "b": 5.17, "c": 5.452, "alpha": 64.54, "beta": 62.16, "gamma": 60.52}, "sites": [["Ni", "1a", 0, 0, 0], ["Mn", "1a", 0.2953, 0.2949, 0.1045], ["Mn", "1a", 0.7938, 0.7975, 0.6083], ["Sn", "1a", 0.4953, 0.5005, 0.4967], ["O", "1a", 0.0957, 0.3987, 0.8289], ["O", "1a", 0.176, 0.8916, 0.3312], ["O", "1a", 0.4187, 0.7098, 0.7952], ["O", "1a", 0.5737, 0.2081, 0.2957], ["O", "1a", 0.6876, 0.0957, 0.8051], ["O", "1a", 0.9026, 0.5869, 0.3128]], "relaxed_in": "r²SCAN+U (U = 2.4 eV on Ni and 1.7 eV on Mn)", "starting_structure": "a calculated one from the Alexandria database"}, "values": {"mean_charges_e": {"Ni": 1.35, "Mn": 1.83, "Sn": 2.52, "O": -1.26}, "mean_basin_volumes_Å3": {"Ni": 9.2, "Mn": 8.0, "Sn": 10.2, "O": 12.0}}, "ground_state": {"method": "r²SCAN+U", "program": "our DFT code", "energy_above_hull_meV_per_atom": 69, "magnetic_order": "ferrimagnetic"}, "run_times": {"this_property": ["Our DFT code, r²SCAN+U single point with Bader charges (10 atoms, 392 k-points, spin-polarised): 65 s on 16 vCPUs (AMD EPYC)."]}}